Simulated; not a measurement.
{"formula": "Tl2Ba2CuO6", "space_group": "I4/mmm", "property": "electric field gradients and quadrupole couplings", "method": {"name": "r²SCAN+U (U = 3 eV on Cu)", "program": "dft", "known_error": "In our tests on 74 crystals, none a known magnet or with a U, 83 quadrupole couplings lay typically 10% from the measured ones, but small ones can be far off, and in four salts with nearly degenerate d orbitals Fe's Mössbauer splittings were mostly 1.6 to 3 times too large."}, "notes": ["The gradients are for atoms at rest. Vzz is the tensor's principal value of largest size. A coupling is the size of eQVzz/h, for the isotope's tabulated quadrupole moment Q (Stone, IAEA, INDC(NDS)-0833, 2021). A site's number counts its element's sites in the structure's order.", "Spin–orbit coupling is left out, which can move the gradients at and beside Tl. In our tests it moved some heavy elements' by next to nothing, and Bi's in Bi₂Se₃ by over half.", "We haven't compared a gradient at Tl with measurement, so the known error doesn't cover it.", "The gradients are those of the magnetic state, whose order, uneven filling of the orbitals or slight distortion can give a site a gradient or an asymmetry that the structure's symmetry forbids. Where it makes a site's atoms differ, the largest is given. An NQR line leaves out the hyperfine field of that order, which would split it.", "The remaining notes are on the crystal's structure and ground state.", "A measured crystal that otherwise matches it is reported with a distortion to a lower symmetry, which the calculated one lacks.", "In our tests on ten oxides and oxychlorides of divalent Cu, the gap in r²SCAN with a U missed measured ones by 0.4 eV on average, and was from 1.0 too narrow to 0.4 too wide.", "r²SCAN+U can choose the wrong magnetic order, or give one to a crystal that really has none.", "Where Cu is beyond divalent, the gap and the moments can be false: r²SCAN with a U gave both to LaCuO₃, whose films are paramagnetic metals (Wang et al., arXiv:2504.07369, 2025)."], "caution": "The crystal's structure or ground state is in some doubt; see the notes after the results.", "values": {"sites": {"Tl": {"Vzz_1e21_V_per_m2": -73.9, "asymmetry": 0.0}, "Ba": {"Vzz_1e21_V_per_m2": -1.32, "asymmetry": 0.0, "isotope": "137Ba", "quadrupole_coupling_size_MHz": 7.55, "highest_NQR_line_MHz": 3.77}, "Cu": {"Vzz_1e21_V_per_m2": -4.32, "asymmetry": 0.0, "Vzz_axis": "along c", "isotope": "63Cu", "quadrupole_coupling_size_MHz": 23.0, "highest_NQR_line_MHz": 11.5}, "O1": {"Vzz_1e21_V_per_m2": 11.1, "asymmetry": 0.5, "isotope": "17O", "quadrupole_coupling_size_MHz": 6.89, "highest_NQR_line_MHz": 1.98}, "O2": {"Vzz_1e21_V_per_m2": 17.4, "asymmetry": 0.0, "isotope": "17O", "quadrupole_coupling_size_MHz": 10.7, "highest_NQR_line_MHz": 3.22}, "O3": {"Vzz_1e21_V_per_m2": 11.2, "asymmetry": 0.0, "isotope": "17O", "quadrupole_coupling_size_MHz": 6.95, "highest_NQR_line_MHz": 2.09}}}, "structure": {"cell": {"a": 3.877, "c": 23.545}, "sites": [["Tl", "4e", 0, 0, 0.2021], ["Ba", "4e", 0, 0, 0.4197], ["Cu", "2a", 0, 0, 0], ["O", "4c", 0, 0.5, 0], ["O", "4e", 0, 0, 0.1179], ["O", "4e", 0, 0, 0.2885]], "relaxed_in": "r²SCAN+U (U = 3 eV on Cu)", "starting_structure": "a calculated one from the Materials Project"}, "ground_state": {"method": "r²SCAN+U", "program": "dft", "energy_above_hull_meV_per_atom": 1, "magnetic_order": "antiferromagnetic"}, "notes_on_the_results": {"notes": ["By Löwdin's projections, Cu's d orbitals hold 9.33 electrons, and dxy + dx²−y² − (dxz + dyz)/2 − dz² is −0.51, with z along the axis of Vzz. These counts move charge from anions to cations, so they compare only between sites with like neighbours, and to about 0.03 electron. A positive imbalance makes Vzz more positive, but uneven p orbitals, which aren't counted, often outweigh it.", "The remaining notes are on the crystal's structure and ground state.", "The electrons with a U may settle in several states, and this is the lowest that a search found in this cell."]}, "run_times": {"this_property": ["r²SCAN+U single point with electric field gradients (22 atoms, 100 k-points, spin-polarised): 20 s on 16 vCPUs (AMD EPYC).", "r²SCAN+U single point (22 atoms, 100 k-points, spin-polarised): 25 s on 16 vCPUs (AMD EPYC).", "Together these used 12 vCPU-minutes."]}}